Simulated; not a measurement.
{"formula": "GaAs", "crystal": "GaAs", "space_group": "F-43m", "property": "how much a point defect lowers the lattice thermal conductivity", "of": {"defect": "C on Ga's site", "site": "4a (0, 0, 0)", "charge": -1, "unpaired_electrons": 0, "guest's_distance_from_that_site_in_r²SCAN_Å": 0.0, "masses_amu": {"C": 12.0, "Ga": 69.7}, "1e20_per_cm3_as_percent_of_the_atoms": 0.23}, "series": ["Defects on Ga's site in GaAs, at a charge of −1, as scatterers of heat", "C on Ga's site in GaAs, at each charge, as a scatterer of heat", "C on Ga's site in different crystals, at a charge of −1, as a scatterer of heat"], "method": {"programs": "VASP 6.6.1 for the forces, phono3py 4.13 for three-phonon scattering and the Boltzmann equation, FourPhonon 1.3 for four-phonon scattering, and our own scripts for the sum over the three lowest branches, isotope scattering (by Tamura's formula), relaxations, force constants and T-matrix", "steps": ["The defect's spin and starting structure were taken from a separate search of ours in VASP, among several structures. By that search's energies in r²SCAN, set against HSE06's band edges, this is its stable charge for Fermi levels from 1.24 to 1.36 eV above the valence-band top, in a gap of 1.36 eV.", "It was relaxed in r²SCAN in supercells of 64 and 216 sites, and from r²SCAN's structure in HSE06 and in PBEsol in 64, each at that method's own lattice constants, in a uniform background charge. Since one k-point can distort a defect in the small supercell, r²SCAN relaxed it there with 4 symmetric ones, and the force that one alone then leaves was taken out of the other two methods' relaxations. Its distances and stretching constants are given for the large supercell in r²SCAN, and for the small one in the other two.", "In each of those, force constants were calculated for the guest and its first neighbours, and for any far-moved or spin-bearing atoms and their neighbours, by moves of ±0.02 Å, with symmetry used for equivalent atoms. In r²SCAN's small supercell that was done for the nearest 17 atoms, out to about the second neighbours, and every method takes the outer ones' part from there. HSE06 and PBEsol take the change from the small supercell to the large one from r²SCAN. Further out, to about 11 Å, the change in the force constants comes from the defect's strain and the pure crystal's third-order constants.", "Each phonon's rate of scattering is the T-matrix's, which holds to all orders for one defect in an endless crystal (after Mingo and others, 2010). It's averaged over the defect's orientations, multiplied by the concentration, and added to the phonon's other rates. A rate that is given for a frequency is a weighted mean over the phonons within about 12% of it, each scaled to it as the fourth power (or within about 20% and as the square, for the pure crystal's). So near a sharp resonance it can be far from the rate at that very frequency. Mass and bonds interfere, so their separate parts don't add up to the whole. A resonance here is a frequency at which one scattering channel's phase shift rises through an odd multiple of π/2, where that channel scatters as strongly as it can. It may be sharp or very broad, and is counted only if the shift goes on by at least 0.1π before it falls back. The shifts are found with the crystal's spectrum smoothed over about 0.2% of its highest frequency, so a resonance that needs a sharper feature of that spectrum, such as a flat band's edge, isn't counted. In 200 tests on coarser grids of frequencies and wavevectors, 96% gave the same result within 3%. In the others the lowest resonance moved by up to 60%, or was found on only one grid.", "The pure crystal was relaxed in each method, at 0 K and with no thermal expansion. HSE06's was relaxed in r²SCAN with the hybrid's change in the forces and stress added, as found in a supercell of 64 atoms.", "Its harmonic force constants come from moving each atom by ±0.02 Å, in r²SCAN in a supercell of 216 atoms. HSE06's and PBEsol's are those, plus the method's own difference from r²SCAN in 64 atoms. Each supercell has one k-point, away from Γ, and a cutoff of 420 eV. The host's Ga has its d shell in the PAW core. The dipoles' long-range part has VASP's Born charges in PBEsol, and the electronic permittivity in r²SCAN from our DFT code. It's multiplied by 1.01 in HSE06 and 0.88 in PBEsol, as fitted to their distant force constants.", "Its third- and fourth-order constants were fitted to the forces in small, randomly shaken supercells, in r²SCAN and in PBEsol. HSE06 has no fit of its own. It takes r²SCAN's, with the third order multiplied by 1.03, the ratio of the two methods' cubic forces in one shaken supercell.", "The conductivity is the lattice's alone, with three-phonon, four-phonon and natural isotope scattering, and is a mean over directions unless one is named. Relaxation times were summed over a mesh of 29,791 wavevectors, except in the three lowest branches, which our own script summed over 6,000 distinct ones that crowd towards Γ. There the three- and four-phonon rates are interpolated, with the three-phonon ones near Γ calculated on meshes two and four times as fine. For longer waves than were calculated, both are taken to fall as the square of the frequency. What the full solution of the Boltzmann equation adds to the relaxation times' result was taken from a mesh of 9,261 wavevectors, and the tunnelling between branches was added."], "known_error": "This method missed our pass mark against measurements at 300 K. For 11 impurities that give few free carriers, r²SCAN's added thermal resistivity is typically off by a factor of 1.6, either way, where the mark was 1.5. The worst three are off by 2.5 to 3, and the conductivity itself typically by 22%. Of 21 pairs of their samples that differ clearly, 15 are in the right order. A twelfth impurity gave no result. It's much worse for dopants that give free carriers. For five in Si, 3C-SiC and GaN, the measured added resistivity is typically four times r²SCAN's, and can be far more, probably because the carriers' own scattering is left out. So these values aren't those of a crystal with that many free carriers. The change in the force constants is cut off beyond the nearest atoms, in every method alike. Against r²SCAN's own forces for a frozen sound wave, on ten dopants, that put the bonds' part of the scattering off by about 10% in the middle of the acoustic band, and by a typical factor of 1.5 (2.7 at worst) at the lowest frequencies tested, either way. Against published calculations of 12 defects, r²SCAN's added resistivity is within 40% for nine. For three shallow dopants it's about two to four times smaller than theirs, which we haven't explained."}, "results": {"r²SCAN": {"mean_conductivity_at_300_K_without_free_carriers_W_per_m_K": {"pure": 43.2, "1e17 per cm³": 43.1, "1e18 per cm³": 42.6, "1e19 per cm³": 38.2, "1e20 per cm³": 22.4, "1e21 per cm³": 8.29}, "defects_per_cm3_that_lower_it_by": {"a tenth": 8.4e+18, "half": 1.1e+20}, "with_1e20_defects_per_cm3": {"fall_at_300_K_percent": 48, "added_thermal_resistivity_at_300_K_m_K_per_kW": 22, "conductivity_at_300_K_with_part_of_the_scattering_W_per_m_K": {"the change of mass alone": 36.0, "the change of the bonds alone": 24.0}, "other_conductivities_W_per_m_K": {"at 200 K": {"pure": 70.5, "with_defects": 29.9}, "at 400 K": {"pure": 30.7, "with_defects": 18.0}, "at 600 K": {"pure": 19.0, "with_defects": 13.0}, "with boundaries that limit free paths to 20 nm, at 300 K": {"pure": 7.19, "with_defects": 5.45}, "with boundaries that limit free paths to 100 nm, at 300 K": {"pure": 16.6, "with_defects": 9.86}, "with boundaries that limit free paths to 1000 nm, at 300 K": {"pure": 31.2, "with_defects": 15.3}}, "below_which_half_of_the_heat_is_carried_by_relaxation_times_at_300_K": {"frequency_THz": {"pure": 1.8}, "free_path_nm": {"pure": 190}}, "mean_scattering_rates_of_phonons_at_300_K_per_ns": {"0.5 THz": {"by_their_mass_alone": 0.0073, "in_the_pure_crystal": 2.2}, "1 THz": {"in_the_pure_crystal": 4.8}, "1.5 THz": {"by_their_mass_alone": 0.79, "in_the_pure_crystal": 9.0}, "2 THz": {"by_their_mass_alone": 4.4}, "3 THz": {"by_their_mass_alone": 35, "in_the_pure_crystal": 49}, "4 THz": {"by_their_mass_alone": 10, "in_the_pure_crystal": 85}}}, "lowest_resonance": "none up to 4.7 THz, below which over 90% of the pure crystal's heat is carried", "the_guest's_neighbours": [{"to": "4 As", "distance_Å": 2.2, "stretching_constant_eV_per_Å2": 2.6}], "Ga's_neighbours_in_the_pure_crystal": [{"to": "4 As", "distance_Å": 2.46, "stretching_constant_eV_per_Å2": 5.9}], "principal_stiffnesses_against_moving_that_atom_alone_eV_per_Å2": {"C": [7.9, 7.9, 7.9], "Ga in the pure crystal": [9.6, 9.6, 9.6]}}, "HSE06": {"mean_conductivity_at_300_K_without_free_carriers_W_per_m_K": {"pure": 46.9, "1e17 per cm³": 46.8, "1e18 per cm³": 46.2, "1e19 per cm³": 41.1, "1e20 per cm³": 23.6, "1e21 per cm³": 8.78}, "defects_per_cm3_that_lower_it_by": {"a tenth": 7.6e+18, "half": 1e+20}, "with_1e20_defects_per_cm3": {"fall_at_300_K_percent": 50, "added_thermal_resistivity_at_300_K_m_K_per_kW": 21, "conductivity_at_300_K_with_part_of_the_scattering_W_per_m_K": {"the change of mass alone": 38.9, "the change of the bonds alone": 25.5}, "other_conductivities_W_per_m_K": {"at 200 K": {"pure": 76.5, "with_defects": 31.6}, "at 400 K": {"pure": 33.4, "with_defects": 19.1}, "at 600 K": {"pure": 20.8, "with_defects": 13.8}, "with boundaries that limit free paths to 20 nm, at 300 K": {"pure": 7.42, "with_defects": 5.56}, "with boundaries that limit free paths to 100 nm, at 300 K": {"pure": 17.3, "with_defects": 10.1}, "with boundaries that limit free paths to 1000 nm, at 300 K": {"pure": 33.3, "with_defects": 15.8}}, "below_which_half_of_the_heat_is_carried_by_relaxation_times_at_300_K": {"frequency_THz": {"pure": 1.8}, "free_path_nm": {"pure": 220}}, "mean_scattering_rates_of_phonons_at_300_K_per_ns": {"0.5 THz": {"by_their_mass_alone": 0.007, "in_the_pure_crystal": 1.9}, "1 THz": {"in_the_pure_crystal": 4.4}, "1.5 THz": {"by_their_mass_alone": 0.73, "in_the_pure_crystal": 7.9}, "2 THz": {"by_their_mass_alone": 4.0, "in_the_pure_crystal": 27}, "3 THz": {"by_their_mass_alone": 35}, "4 THz": {"by_their_mass_alone": 14, "in_the_pure_crystal": 70}}}, "lowest_resonance": "none up to 4.8 THz, below which over 90% of the pure crystal's heat is carried", "the_guest's_neighbours": [{"to": "4 As", "distance_Å": 2.18, "stretching_constant_eV_per_Å2": 3.1}], "Ga's_neighbours_in_the_pure_crystal": [{"to": "4 As", "distance_Å": 2.45, "stretching_constant_eV_per_Å2": 6.1}], "principal_stiffnesses_against_moving_that_atom_alone_eV_per_Å2": {"C": [8.8, 8.8, 8.8], "Ga in the pure crystal": [10.0, 10.0, 10.0]}}, "PBEsol": {"mean_conductivity_at_300_K_without_free_carriers_W_per_m_K": {"pure": 36.9, "1e17 per cm³": 36.9, "1e18 per cm³": 36.7, "1e19 per cm³": 34.5, "1e20 per cm³": 24.1, "1e21 per cm³": 10.4}, "defects_per_cm3_that_lower_it_by": {"a tenth": 1.6e+19, "half": 2.3e+20}, "with_1e20_defects_per_cm3": {"fall_at_300_K_percent": 35, "added_thermal_resistivity_at_300_K_m_K_per_kW": 14, "conductivity_at_300_K_with_part_of_the_scattering_W_per_m_K": {"the change of mass alone": 32.0, "the change of the bonds alone": 25.6}, "other_conductivities_W_per_m_K": {"at 200 K": {"pure": 61.0, "with_defects": 33.9}, "at 400 K": {"pure": 26.2, "with_defects": 18.7}, "at 600 K": {"pure": 16.1, "with_defects": 12.8}, "with boundaries that limit free paths to 20 nm, at 300 K": {"pure": 6.14, "with_defects": 5.01}, "with boundaries that limit free paths to 100 nm, at 300 K": {"pure": 13.6, "with_defects": 9.55}, "with boundaries that limit free paths to 1000 nm, at 300 K": {"pure": 25.8, "with_defects": 16.1}}, "below_which_half_of_the_heat_is_carried_by_relaxation_times_at_300_K": {"frequency_THz": {"pure": 1.6}, "free_path_nm": {"pure": 250}}, "mean_scattering_rates_of_phonons_at_300_K_per_ns": {"0.5 THz": {"by_their_mass_alone": 0.009, "in_the_pure_crystal": 1.9}, "1 THz": {"by_their_mass_alone": 0.16, "in_the_pure_crystal": 5.0}, "1.5 THz": {"by_their_mass_alone": 1.2, "in_the_pure_crystal": 11}, "2 THz": {"by_their_mass_alone": 6.3, "in_the_pure_crystal": 44}, "3 THz": {"by_their_mass_alone": 37, "in_the_pure_crystal": 70}, "4 THz": {"by_their_mass_alone": 8.1, "in_the_pure_crystal": 130}}}, "lowest_resonance": "none up to 4.3 THz, below which over 90% of the pure crystal's heat is carried", "the_guest's_neighbours": [{"to": "4 As", "distance_Å": 2.14, "stretching_constant_eV_per_Å2": 3.4}], "Ga's_neighbours_in_the_pure_crystal": [{"to": "4 As", "distance_Å": 2.46, "stretching_constant_eV_per_Å2": 5.9}], "principal_stiffnesses_against_moving_that_atom_alone_eV_per_Å2": {"C": [8.5, 8.5, 8.5], "Ga in the pure crystal": [9.3, 9.3, 9.3]}}}, "structure": {"host": {"cell_in_Å": {"r²SCAN": {"a": 5.672}, "HSE06": {"a": 5.667}, "PBEsol": {"a": 5.683}}, "sites_in_r²SCAN": [["Ga", "4a", 0.0, 0.0, 0.0], ["As", "4c", 0.25, 0.25, 0.25]], "starting_structure": "a measured one from the Crystallography Open Database"}, "the_guest's_place_in_r²SCAN_as_fractions_of_the_cell": [0.0, 0.0, 0.0], "nearby_atoms_in_r²SCAN_in_Å_from_the_guest_with_x_along_a_and_y_in_the_plane_of_a_and_b": [["C", 0.0, 0.0, 0.0], ["As", 1.27, 1.27, 1.27], ["As", -1.27, -1.27, 1.27], ["As", -1.27, 1.27, -1.27], ["As", 1.27, -1.27, -1.27], ["Ga", 2.78, 2.78, 0.01], ["Ga", -2.78, -2.78, 0.01], ["Ga", -2.78, 0.01, -2.78], ["Ga", -0.01, 2.78, -2.78], ["Ga", 2.78, 0.01, 2.78], ["Ga", -0.01, -2.78, 2.78], ["Ga", 2.78, -2.78, -0.01], ["Ga", 0.01, -2.78, -2.78], ["Ga", 2.78, -0.01, -2.78], ["Ga", -2.78, 2.78, -0.01], ["Ga", -2.78, -0.01, 2.78], ["Ga", 0.01, 2.78, 2.78]]}, "notes": {"on all the methods": ["These values are for this defect alone, spread at random, with no clusters or precipitates. The higher concentrations may be far more than the crystal can dissolve.", "A charged defect comes with free carriers or with other defects that balance its charge, and their own scattering is left out, as is any heat that carriers conduct. For a shallow dopant, the free carriers can scatter more than the dopant does.", "The charge's pull on the ions is included only within the supercell. In 16 tests in r²SCAN, carrying it on to 11 Å by Coulomb's law typically raised the added resistivity by about 10% (from −4 to +21%), so it's probably a little low here, unless other charges screen that pull. The rates at the lowest frequencies typically rose by half, and at most nearly threefold, while some others fell. In 56 more tests it moved the lowest resonance by over 10% in about a tenth, and at most by a factor of two.", "Spin–orbit coupling is left out.", "In r²SCAN, the added resistivity at 1e20 per cm³ changes by 1.1% without the finest mesh of wavevectors, by relaxation times, and by 2.5% if the second neighbours' own force constants come from the strain alone.", "In the small supercell, one k-point leaves a force of up to 0.51 eV/Å in r²SCAN on the structure that was relaxed with several. So the defect feels its periodic images strongly there, and the other methods' differences from r²SCAN are less sure.", "The pure crystal's own force constants and scattering rates were calculated once beforehand, in 113 core-hours, which the runs below leave out.", "VASP prints its BRMIX warning once in a charged cell's first, rough run, since that starts from neutral atoms' density. That one is harmless."], "on r²SCAN": ["Left free, it lost some of the symmetry of r²SCAN's structure in the small supercell, but gained only 15 meV by that. The single k-point lacks that symmetry too and is the likely cause, so it was relaxed again with the symmetry held, and that is the structure used."], "on HSE06": ["Force constants that should be equal differ from their mean by up to 0.62 eV/Å², or 5.7% of a host atom's stiffness, so they are rough."], "on PBEsol": ["Force constants that should be equal differ from their mean by up to 0.53 eV/Å², or 5.2% of a host atom's stiffness, so they are rough.", "Left free, it lost some of the symmetry of r²SCAN's structure in the small supercell, but gained only 2 meV by that. The single k-point lacks that symmetry too and is the likely cause, so it was relaxed again with the symmetry held, and that is the structure used."]}, "run_times": ["r²SCAN relaxation in VASP, 3 runs (64 to 216 atoms): 484 to 963 s each on 32 vCPUs (AMD EPYC, Intel Xeon).", "r²SCAN relaxation in VASP (64 atoms): 59 s on 16 vCPUs (AMD EPYC).", "r²SCAN force constants in VASP, 3 runs (64 atoms): 748 to 3,188 s each on 16 vCPUs (AMD EPYC).", "the change in the force constants, and the supercell's stability, 7 runs: 2 s each on 4 vCPUs (AMD EPYC, Intel Xeon).", "r²SCAN force constants in VASP, 2 runs (216 atoms): 1,942 to 2,607 s each on 32 vCPUs (AMD EPYC).", "the T-matrix, and the Boltzmann equation in phono3py, 3 runs: 375 to 458 s each on 16 vCPUs (AMD EPYC).", "the scattering's phase shifts, for any resonances, 3 runs: 58 to 85 s each on 16 vCPUs (AMD EPYC, Intel Xeon).", "HSE06 relaxation in VASP (64 atoms): 500 s on 16 vCPUs (AMD EPYC).", "HSE06 force constants in VASP, 2 runs (64 atoms): 1,267 to 1,580 s each on 16 vCPUs (AMD EPYC, Intel Xeon).", "PBEsol relaxation in VASP, 2 runs (64 atoms): 115 to 165 s each on 16 vCPUs (AMD EPYC, Intel Xeon).", "PBEsol force constants in VASP, 2 runs (64 atoms): 257 to 369 s each on 16 vCPUs (AMD EPYC)."]}